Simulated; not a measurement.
{"formula": "WO3", "space_group": "P2_12_12_1", "property": "phonon spectrum", "method": {"name": "harmonic phonons by finite displacements in r²SCAN", "program": "The DFT code for the forces and phonopy 4.13 for the interpolation, with our own scripts for the force constants and sums", "known_error": "In our tests of r²SCAN on insulators without moments, the highest optical frequency at Γ, without any longitudinal shift, was typically 1.3% from the measured one (91 crystals) and the entropy at 298 K 1.2% (62), with nine in ten within about 6 and 4%, but one soft polar mode was 30% too low."}, "notes": ["The force constants are from frozen waves at 8 distinct wavevectors, on a superlattice that is at least 10 Å across.", "The LO–TO splitting is from Born charges and ε∞ found by perturbation theory with r²SCAN.", "The sums over the modes are given whether or not the crystal survives to each temperature, and leave out anharmonicity and thermal expansion.", "An instability between the calculated wavevectors could be missed, as could a weak one to a uniform strain.", "The Debye temperature is that of a Debye spectrum with the same mean frequency, and can lie far from the usual one, which rests on the sound waves.", "Wavevectors q are in the reciprocal axes of the conventional cell.", "The values leave out spin–orbit coupling.", "The remaining notes are on the crystal's structure and ground state.", "The gap in r²SCAN is typically 20 to 30% too narrow, by our tests."], "caution": "Some of these results are doubtful; see the notes after them.", "values": {"has_imaginary_modes": false, "highest_frequency_cm-1": 1072, "optical_frequencies_at_gamma_cm-1": [57, 60, 76, 88, 128, 145, 166, 176, 180, 182, 206, 206, 206, 237, 256, 266, 267, 271, 284, 297, 306, 318, 335, 336, 350, 362, 372, 373, 420, 428, 430, 461, 464, 615, 627, 650, 667, 720, 735, 796, 805, 867, 1022, 1039, 1072], "frequencies_at_zone_boundary_cm-1": {"q = (0, 0, 1/2)": [48, 48, 51, 51, 105, 105, 116, 116, 146, 146, 180, 180, 196, 196, 218, 218, 231, 231, 257, 257, 275, 275, 291, 291, 313, 313, 356, 356, 395, 395, 406, 406, 425, 425, 463, 463, 621, 621, 660, 660, 727, 727, 847, 847, 1008, 1008, 1055, 1055], "q = (1/2, 1/2, 0)": [56, 56, 76, 76, 86, 86, 111, 111, 182, 182, 206, 206, 220, 220, 241, 241, 288, 288, 300, 300, 319, 319, 330, 330, 345, 345, 351, 351, 368, 368, 404, 404, 430, 430, 437, 437, 612, 612, 630, 630, 798, 798, 844, 844, 994, 994, 1042, 1042], "q = (1/2, 1/2, 1/2)": [68, 68, 68, 68, 135, 135, 135, 135, 180, 180, 180, 180, 219, 219, 219, 219, 282, 282, 282, 282, 328, 328, 328, 328, 350, 350, 350, 350, 395, 395, 395, 395, 430, 430, 430, 430, 623, 623, 623, 623, 834, 834, 834, 834, 1020, 1020, 1020, 1020], "q = (0, 1/2, 0)": [81, 81, 121, 121, 148, 148, 156, 156, 161, 161, 185, 185, 201, 201, 249, 249, 262, 262, 268, 268, 295, 295, 323, 323, 345, 345, 349, 349, 401, 401, 412, 412, 416, 416, 436, 436, 692, 692, 715, 715, 803, 803, 815, 815, 1001, 1001, 1044, 1044], "q = (1/2, 0, 0)": [82, 82, 108, 108, 129, 129, 145, 145, 164, 164, 182, 182, 201, 201, 228, 228, 258, 258, 276, 276, 286, 286, 321, 321, 338, 338, 361, 361, 397, 397, 418, 418, 426, 426, 438, 438, 676, 676, 690, 690, 781, 781, 835, 835, 999, 999, 1044, 1044], "q = (1/2, 0, 1/2)": [100, 100, 114, 114, 117, 117, 135, 135, 176, 176, 176, 176, 208, 208, 220, 220, 251, 251, 252, 252, 276, 276, 309, 309, 374, 374, 374, 374, 386, 386, 412, 412, 429, 429, 435, 435, 679, 679, 687, 687, 795, 795, 840, 840, 1022, 1022, 1024, 1024], "q = (0, 1/2, 1/2)": [108, 108, 112, 112, 131, 131, 156, 156, 172, 172, 177, 177, 211, 211, 226, 226, 256, 256, 265, 265, 285, 285, 301, 301, 370, 370, 377, 377, 392, 392, 396, 396, 428, 428, 431, 431, 704, 704, 705, 705, 816, 816, 817, 817, 1020, 1020, 1028, 1028]}, "dispersion_cm-1": {"(ζ, 0, 0)": {"ζ = 0": [0, 0, 0, 57, 60, 76, 88, 132, 145, 166, 176, 180, 193, 206, 206, 235, 237, 256, 267, 269, 284, 297, 297, 318, 335, 336, 344, 362, 363, 372, 414, 420, 428, 430, 461, 464, 615, 627, 650, 717, 735, 796, 805, 867, 949, 1023, 1039, 1072], "ζ = 1/4*": [46, 50, 61, 88, 99, 113, 120, 138, 162, 164, 172, 188, 202, 212, 223, 240, 243, 245, 264, 280, 287, 295, 303, 333, 335, 338, 355, 359, 368, 382, 417, 420, 422, 430, 452, 456, 632, 648, 702, 710, 729, 794, 809, 862, 965, 1026, 1028, 1065], "ζ = 1/2": [82, 82, 108, 108, 129, 129, 145, 145, 164, 164, 182, 182, 201, 201, 228, 228, 258, 258, 276, 276, 286, 286, 321, 321, 338, 338, 361, 361, 397, 397, 418, 418, 426, 426, 438, 438, 676, 676, 690, 690, 781, 781, 835, 835, 999, 999, 1044, 1044]}, "(0, ζ, 0)": {"ζ = 0": [0, 0, 0, 57, 60, 76, 88, 128, 145, 169, 176, 182, 206, 206, 206, 225, 256, 266, 267, 271, 280, 297, 306, 317, 324, 335, 350, 362, 372, 373, 391, 428, 430, 431, 461, 464, 615, 650, 667, 720, 735, 796, 805, 867, 956, 1022, 1039, 1072], "ζ = 1/4*": [43, 64, 70, 102, 107, 113, 118, 147, 165, 169, 184, 190, 202, 214, 228, 230, 257, 261, 267, 274, 295, 298, 312, 325, 332, 341, 347, 361, 372, 383, 396, 422, 425, 430, 451, 454, 664, 683, 695, 713, 732, 799, 804, 861, 970, 1023, 1030, 1066], "ζ = 1/2": [81, 81, 121, 121, 148, 148, 156, 156, 161, 161, 185, 185, 201, 201, 249, 249, 262, 262, 268, 268, 295, 295, 323, 323, 345, 345, 349, 349, 401, 401, 412, 412, 416, 416, 436, 436, 692, 692, 715, 715, 803, 803, 815, 815, 1001, 1001, 1044, 1044]}, "(0, 0, ζ)": {"ζ = 0": [0, 0, 0, 57, 60, 76, 88, 128, 145, 166, 176, 180, 182, 206, 206, 207, 237, 256, 266, 271, 283, 284, 297, 306, 318, 335, 336, 350, 362, 373, 419, 420, 428, 430, 461, 465, 615, 627, 650, 667, 720, 735, 805, 867, 990, 1022, 1039, 1072], "ζ = 1/4*": [28, 30, 43, 60, 62, 97, 103, 125, 150, 159, 171, 185, 185, 204, 204, 213, 234, 256, 260, 262, 280, 280, 288, 296, 308, 327, 349, 361, 370, 384, 412, 421, 423, 429, 461, 464, 617, 625, 654, 665, 722, 733, 821, 863, 996, 1018, 1043, 1068], "ζ = 1/2": [48, 48, 51, 51, 105, 105, 116, 116, 146, 146, 180, 180, 196, 196, 218, 218, 231, 231, 257, 257, 275, 275, 291, 291, 313, 313, 356, 356, 395, 395, 406, 406, 425, 425, 463, 463, 621, 621, 660, 660, 727, 727, 847, 847, 1008, 1008, 1055, 1055]}}, "density_of_states": {"bin_width_cm-1": 100, "percent_of_modes": [7, 19, 19, 19, 12, 0, 7, 5, 5, 1, 7]}, "mean_frequency_cm-1": 405, "mean_frequency_by_element_cm-1": {"W": 204, "O": 472}, "debye_temperature_of_the_mean_frequency_K": 776, "widest_gap_cm-1": 147, "branch_groups": [{"branches": 36, "range_cm-1": [0, 465], "kinetic_energy_percent": {"O": 68, "W": 32}}, {"branches": 8, "range_cm-1": [612, 867], "kinetic_energy_percent": {"O": 95}}, {"branches": 4, "range_cm-1": [949, 1072], "kinetic_energy_percent": {"O": 97}}], "zero_point_energy_meV_per_atom": 75.3, "vibrational_free_energy_meV_per_atom": {"50 K": 75, "100 K": 74, "200 K": 65, "298 K": 49, "600 K": -34, "1000 K": -198}, "vibrational_entropy_J_per_K_mol_atoms": {"50 K": 1.2, "100 K": 4.6, "200 K": 12.2, "298 K": 18.8, "600 K": 33.1, "1000 K": 45.1}, "isochoric_heat_capacity_J_per_K_mol_atoms": {"50 K": 2.7, "100 K": 7.6, "200 K": 14.4, "298 K": 18.1, "600 K": 22.5, "1000 K": 24.0}, "isochoric_specific_heat_at_298_K_J_per_g_K": 0.312, "mean_on_site_force_constant_N_per_m": {"W": 742, "O": 281}, "rms_displacement_along_one_axis_at_298_K_Å": null, "rms_displacement_along_one_axis_at_0_K_Å": null, "rms_displacement_by_axis_at_298_K_Å": null}, "measured": ["Measured on WO3 (phase not stated): Debye temperature 380 K (1 to 55 K, calorimetric, heat capacity).", "Measured on WO3 (P21/c): heat capacity 72.8 J/(mol K) (298 K).", "Measured on WO3 (P21/c): heat capacity 18.3 cal/(mol K) (300 K).", "Measured on WO3 (P21/c): heat capacity 73.8 J/(mol K) (298 K).", "Measured on WO3 (P21/c): standard entropy 75.9 J/(mol K) (298 K).", "Measured on WO3 (P21/c): standard entropy 75.9 J/(mol K), or 19 J/(K·mol of atoms) (298 K).", "Measured on WO3 (monoclinic, P21/c): standard entropy 18.14 cal/(mol K) (298 K)."], "structure": {"cell": {"a": 5.196, "b": 5.287, "c": 7.736}, "sites": [["W", "4a", 0.2348, 0.0028, 0.0361], ["O", "4a", 0.0364, 0.2873, 0.0329], ["O", "4a", 0.0306, 0.2789, 0.467], ["O", "4a", 0.1845, 0.0078, 0.7559]], "relaxed_in": "r²SCAN", "starting_structure": "a calculated one from the Alexandria database"}, "ground_state": {"method": "r²SCAN", "program": "dft", "energy_above_hull_meV_per_atom": 0, "magnetic_order": "none"}, "notes_on_the_results": {"notes": ["No mode is imaginary at the wavevectors that were calculated. Between them the interpolation dips to 7i cm⁻¹ in a few modes, which is probably its own error.", "The optical frequencies at Γ are without the shift of the longitudinal modes, which takes none above the highest.", "The zone's boundary is listed only where a wave doubles the cell. The softest mode there has 86% of its kinetic energy on W and 14% on O.", "The displacements are unsettled and may be far off, and the sums at 50 to 200 K are less sure than the rest, since they rest on the longest waves, which the interpolation makes too soft.", "The dispersion's lines are in the reciprocal axes of the conventional cell, and run from Γ up to the wave that doubles the primitive cell. A point with * is interpolated, which is least sure for the lowest branches, and can make a real mode imaginary. At ζ = 0 the longitudinal modes have their shift for that direction. Here the interpolation may well make the lowest modes too soft."]}, "run_times": {"this_property": ["r²SCAN single point (16 atoms, 128 k-points): 27 s on 4 vCPUs (AMD EPYC).", "r²SCAN single point, 108 runs: from 9 s (16 atoms, 128 k-points) to 38 s (32 atoms, 64 k-points) on 16 vCPUs (AMD EPYC), summing to 41 min.", "r²SCAN DFPT permittivity and Born charges with their ground state (16 atoms, 72 k-points, further k-points of its own for the field's response): 24 s on 16 vCPUs (AMD EPYC).", "phonopy, phonon spectrum and thermal properties from given force constants (16 atoms): 4 s on 4 vCPUs (AMD EPYC).", "phonopy, phonon density of states from given force constants (16 atoms): 2 s on 4 vCPUs (AMD EPYC).", "phonopy, phonon dispersion from given force constants (16 atoms): 2 s on 4 vCPUs (AMD EPYC).", "Together these used 11 vCPU-hours."]}}